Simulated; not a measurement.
{"formula": "Ti3Co2Ga", "space_group": "P4/mmm", "property": "orbital make-up of the electronic states", "method": {"name": "r²SCAN, with Löwdin's projections of the states", "program": "our DFT code", "known_error": "In our tests on 61 crystals, our DFT code and VASP agreed within 0.05 eV on a centre and 1 point on a share nine times in ten, but another choice of orbitals often changes a share by 10 to 60% of itself, and typically moves a centre by 0.1 eV, or by 0.3 for an early metal's d and 0.7 for a metal's p."}, "notes": ["Our DFT code projects the states on free atoms' orbitals, made orthogonal by Löwdin's method, and our own script averages over energy, so counts and shares are approximate.", "A shell's centre is the mean energy of the middle 80% of its filled states, over all its element's atoms, and its marks are the means around their 10% and 90% points. Its count includes its share of the bonds, so a formally empty shell has one too.", "Energies are from the Fermi level, and states are counted down to −12 eV, or −17 for Ti 3d, Ga 4s and Ga 4p. A shell may have gaps between its marks, so its centre is a mean and needn't be a level. Weight in a distant band can pull a mark far out, and the centre too.", "Densities of states are of both spins, and are converged to about 5%, except beside narrow peaks and in dips. Those at the Fermi level are averaged over about 0.1 eV, so beside a steep edge they take in its tail.", "The rest of the states lies in shells that aren't named, such as most elements' outer s, or in no orbital, as between the atoms. Most metals' empty p shells aren't projected on, so their neighbours' counts and shares take in part of that weight.", "The remaining notes are on the crystal's structure and ground state.", "r²SCAN puts the magnetic metals Cr, Fe and Co too low in energy beside many of their compounds, so one that has been made can seem unstable, most of all where that element is among its competing phases.", "r²SCAN can give a metal moments that are too large, or that the real one lacks, and can choose the wrong order."], "structure": {"cell": {"a": 3.023, "c": 9.268}, "sites": [["Ti", "1a", 0, 0, 0], ["Ti", "2g", 0, 0, 0.3179], ["Co", "2h", 0.5, 0.5, 0.1605], ["Ga", "1d", 0.5, 0.5, 0.5]], "relaxed_in": "r²SCAN", "starting_structure": "a calculated one from the Alexandria database"}, "values": {"filled_shells": {"Ti 3d": {"electrons_per_atom": 3.0, "centre_eV": -2.09, "lower_mark_eV": -4.3, "upper_mark_eV": -0.4}, "Co 3d": {"electrons_per_atom": 7.7, "centre_eV": -2.69, "lower_mark_eV": -4.1, "upper_mark_eV": -1.5}, "Ga 4s": {"electrons_per_atom": 1.2, "centre_eV": -7.18, "lower_mark_eV": -9.5, "upper_mark_eV": -3.7}, "Ga 4p": {"electrons_per_atom": 2.5, "centre_eV": -3.27, "lower_mark_eV": -7.1, "upper_mark_eV": -1.2}}, "states_at_the_fermi_level_per_eV_per_atom": 0.57, "mean_states_per_eV_per_atom_in_ranges_from_the_fermi_level": {"−1.5 to 0 eV": 0.65, "−0.3 to 0 eV": 0.41, "0 to 0.3 eV": 0.72, "0 to 1.5 eV": 1.24}, "shares_at_the_fermi_level_percent": {"Ti 3d": 76, "Co 3d": 12, "Ga 4p": 2, "the rest": 10}, "states_at_the_fermi_level_per_eV_per_atom_of_its_element": {"Ti 3d": 0.87, "Co 3d": 0.2, "Ga 4s": 0.015, "Ga 4p": 0.073}}, "ground_state": {"method": "r²SCAN", "program": "our DFT code", "energy_above_hull_meV_per_atom": 39, "magnetic_order": "ferromagnetic"}, "notes_on_the_results": {"notes": ["Within 1.5 eV of the Fermi level the density of states, per eV and atom and averaged over about 0.1 eV, is highest (2.13) at +1.15 eV. Within 1.5 eV of the Fermi level it is lowest (0.38) at −0.20 eV."]}, "run_times": {"this_property": ["Our DFT code, r²SCAN single point with density of states (6 atoms, 576 k-points, 3,388-point k-mesh for the density of states, spin-polarised): 22 s on 16 vCPUs (AMD EPYC)."]}}